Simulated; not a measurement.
{"formula": "AsP5", "space_group": "Cm", "property": "lattice thermal conductivity", "of": {"temperature_K": 600}, "method": {"name": "the phonons' Boltzmann equation with three-phonon, four-phonon and isotope scattering, and wave-like tunnelling between branches, on forces from r²SCAN+rVV10", "program": "The DFT code, phono3py 4.13 and FourPhonon 1.3, with our own scripts for the force constants", "known_error": "In our test of r²SCAN+rVV10 near 300 K on 14 crystals of layers or chains, and none of molecules, it was typically a factor of 1.4 from the measured value, and mostly too high."}, "notes": ["As and P are ordered here on sites with like surroundings, over which a real sample may mix them at random. The conductivity is the ordered model's. Scattering by disorder is left out, so the disordered alloy's may be several times lower, above all where it mixes unlike masses.", "The conductivity is a mean over directions, for the perfect lattice as it is at 0 K, whether or not that survives to this temperature.", "The force constants were fitted to the forces in 244 randomly displaced supercells, with Born charges found by perturbation theory with r²SCAN.", "Across weak bonds the value is the least sure: in three layered crystals, other random supercells moved it by 11 to 24%, and the ratio of the best direction to the worst by up to 37%.", "The strongest bonds set the cubic forces' share, which says little of a loosely held atom.", "The carriers' medians are weighted by the heat that each mode carries, and that of the free path needn't be the product of the other two. These medians follow whichever modes still carry the heat, so more scattering can raise them.", "The carriers' speed along a direction is only its part that way, and the figures that name no direction are of the mean.", "Branches are counted from the lowest at each wavevector.", "The phonons' mesh has 2,394 wavevectors, and a listed mode's share of the heat is that of all its equivalent wavevectors together. The modes nearest Γ also stand for the longer waves that the mesh misses, so their shares, and those of the lowest frequencies, depend on the mesh.", "Tunnelling between branches is in the conductivity, and is left out of the shares of the heat and of the medians.", "The grains' walls are taken to scatter every phonon. The values by axis within one grain include tunnelling.", "An element's sites are numbered in the order in which the structure lists them.", "Wavevectors q are in the reciprocal axes of the conventional cell."], "caution": "The crystal's structure or ground state is in some doubt; see the notes after the results.", "structure": {"cell": {"a": 10.765, "b": 3.351, "c": 8.118, "beta": 121.87}, "sites": [["As", "2a", 0, 0, 0], ["P", "2a", 0.0369, 0, 0.4886], ["P", "2a", 0.2589, 0, 0.1387], ["P", "2a", 0.4263, 0, 0.7675], ["P", "2a", 0.6025, 0, 0.701], ["P", "2a", 0.7919, 0, 0.3449]], "relaxed_in": "r²SCAN+rVV10", "starting_structure": "a calculated one from the Alexandria database"}, "values": {"conductivity_W_per_m_K": 9.1, "conductivity_by_axis_W_per_m_K": {"a": 1.7, "b": 22, "c": 2.9}, "principal_conductivities_W_per_m_K": [1.5, 4.2, 22], "isotopically_pure_conductivity_W_per_m_K": 9.1, "conductivity_in_100_nm_grains_W_per_m_K": 6.4, "conductivity_by_axis_within_one_100_nm_grain_W_per_m_K": {"a": 1.0, "b": 16, "c": 1.8}, "frequency_below_which_heat_is_carried_in_100_nm_grains_cm-1": {"50%": 89, "90%": 182}, "percent_of_heat_by_the_lowest_three_branches_in_100_nm_grains": 63, "lattice_thermal_diffusivity_mm2_per_s": 4.7, "isochoric_heat_capacity_MJ_per_m3_K": 1.92, "heat_carriers": {"median_free_path_nm": 31, "median_speed_km_per_s": 2.8, "median_lifetime_ps": 10, "percent_of_heat_capacity_that_carries_half_the_heat": 3.0}, "heat_carriers_along_the_best_direction": {"median_speed_km_per_s": 2.7, "median_lifetime_ps": 9.4, "percent_of_heat_capacity_that_carries_half_the_heat": 3.0}, "heat_carriers_along_the_worst_direction": {"median_speed_km_per_s": 1.5, "median_lifetime_ps": 22, "percent_of_heat_capacity_that_carries_half_the_heat": 0.25}, "frequency_below_which_heat_is_carried_cm-1": {"50%": 77, "90%": 180}, "percent_of_heat_by_frequency_cm-1": {"0 to 25": 9, "25 to 50": 19, "50 to 75": 20, "75 to 100": 17, "100 to 125": 14, "125 to 150": 7, "150 to 175": 3, "175 to 200": 5, "200 to 225": 2, "over 225": 3}, "percent_of_heat_by_branch": {"1": 18, "2": 24, "3": 28, "4": 8, "5": 6, "6": 3, "7 to 18": 12}, "modes_that_carry_the_most_heat": [{"branch": 3, "at": "q = (1/7, 1/19, −1/9)", "equivalent_wavevectors": 4, "frequency_cm-1": 43, "speed_km_per_s": 7.0, "lifetime_ps": 28, "percent_of_heat": 1.5}, {"branch": 3, "at": "q = (1/7, 1/19, 0)", "equivalent_wavevectors": 4, "frequency_cm-1": 45, "speed_km_per_s": 6.8, "lifetime_ps": 26, "percent_of_heat": 1.3}, {"branch": 3, "at": "q = (0, 1/19, 0)", "equivalent_wavevectors": 2, "frequency_cm-1": 40, "speed_km_per_s": 7.3, "lifetime_ps": 32, "percent_of_heat": 1.2}, {"branch": 2, "at": "q = (0, 1/19, 1/9)", "equivalent_wavevectors": 4, "frequency_cm-1": 23, "speed_km_per_s": 3.1, "lifetime_ps": 86, "percent_of_heat": 0.9}, {"branch": 3, "at": "q = (0, 1/19, 1/9)", "equivalent_wavevectors": 4, "frequency_cm-1": 49, "speed_km_per_s": 6.6, "lifetime_ps": 19, "percent_of_heat": 0.9}, {"branch": 3, "at": "q = (2/7, 1/19, −1/9)", "equivalent_wavevectors": 4, "frequency_cm-1": 45, "speed_km_per_s": 6.0, "lifetime_ps": 26, "percent_of_heat": 0.9}, {"branch": 3, "at": "q = (1/7, 2/19, −1/9)", "equivalent_wavevectors": 4, "frequency_cm-1": 77, "speed_km_per_s": 6.2, "lifetime_ps": 26, "percent_of_heat": 0.9}, {"branch": 2, "at": "q = (1/7, 1/19, −1/9)", "equivalent_wavevectors": 4, "frequency_cm-1": 23, "speed_km_per_s": 3.6, "lifetime_ps": 51, "percent_of_heat": 0.7}], "heat_capacity_weighted_anharmonic_linewidth_percent_of_frequency": 1.3, "cubic_forces_at_classical_thermal_displacements_percent_of_harmonic": 20, "four_phonon_percent_of_heat_carrying_phonons_scattering": 15, "tunnelling_percent_of_conductivity": 1}, "ground_state": {"method": "r²SCAN+rVV10", "program": "dft", "energy_above_hull_meV_per_atom": 30, "magnetic_order": "none"}, "notes_on_the_results": {"notes": ["The direction of the lowest principal value lies 13° from a.", "The conductivity would be 29% higher without four-phonon scattering, and 13% lower in the relaxation-time approximation.", "Our own correction for the longest sound waves, which phono3py's mesh samples poorly, gives 6% of the conductivity.", "By the fitted force constants, the lowest optical mode at Γ is 87 cm⁻¹, with 87% of its kinetic energy on P (27% on P2 and 22% on P5) and 13% on As; and the lowest mode of the waves that double the cell, at q = (1, 0, 1/2), is 40 cm⁻¹, with 70% of its kinetic energy on P (17% on P2 and 17% on P5) and 30% on As. Under 40 cm⁻¹ the fit can be off by tens of cm⁻¹, and can hide a weak instability. A mode can be low because its atoms are heavy, so these shares needn't show which atom is held most loosely.", "A separate calculation of its harmonic spectrum, by frozen waves, found no imaginary mode at its own wavevectors.", "The remaining notes are on the crystal's structure and ground state.", "In r²SCAN+rVV10, a gap as narrow as this crystal's is often half the real one, or less."]}, "run_times": {"this_property": ["Drawing of randomly displaced supercells: 1 s on 4 vCPUs (AMD EPYC).", "r²SCAN+rVV10 single point, 248 runs: from 5 s (18 atoms, 48 k-points) to 26 s (30 atoms, 80 k-points) on 16 vCPUs (AMD EPYC), summing to 45 min.", "r²SCAN DFPT permittivity and Born charges with their ground state (6 atoms, 300 k-points, further k-points of its own for the field's response): 51 s on 16 vCPUs (AMD EPYC).", "phono3py and FourPhonon, phonon Boltzmann transport with three-phonon scattering and randomly sampled four-phonon processes, after a fit of force constants to given forces (6 atoms, 2,394 three-phonon q-points): 7.5 min on 16 vCPUs (AMD EPYC).", "Together these used 14 vCPU-hours."]}}